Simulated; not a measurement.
{"property": "capture of carriers at a defect's level", "host": "cubic BN", "formula": "BN", "space_group": "F-43m", "defect": "Cu on a site of B", "symbol": "Cu_B", "level": "(-1/-2)", "series": ["Capture at the levels of Cu_B in cubic BN", "Capture at the (-1/-2) level of Cu_B in cubic BN, alone and with a neighbouring defect", "Capture at the (-1/-2) level of defects on a site of B in cubic BN", "Capture at the (-1/-2) level of Cu on a cation's site, in several hosts"], "method": "Every value is calculated by DFT, and not measured, in our plane-wave PAW DFT code. Each is under its method's name: the screened hybrid HSE06; DD-r²SCAN, which is r²SCAN with a share of 1/ε∞ = 0.224 of unscreened exact exchange; the middle-range hybrid HISS; or plain r²SCAN, whose gap is too narrow. The cell has 216 sites, on r²SCAN's lattice, with one mean-value k-point and smooth cutoffs centred on 480 eV (HSE06 and HISS) and 510 eV (DD-r²SCAN and r²SCAN). Each charge's start came from a search of many sites, shapes and spins in r²SCAN and HSE06. HSE06 relaxed those starts. To find two states that a downhill path joins, one charge's structure is then given the other charge and relaxed. Each method relaxed both states at those spins, and followed each along the line through the minima, with closed shells kept unpolarised. Lower electronic states were searched for at both minima's structures, and not at the other points. The points take a looser SCF tolerance than the default, which moved a test's energy by under 0.2 meV. Where the carrier leaves its orbital on the defect, the difference of the two curves is extended as a straight line. Levels have Kumagai and Oba's correction (Phys. Rev. B 89, 195205), and count from that method's own band edges. The ions beyond the cell are added, as a second vibration that a point charge displaces, to the relaxation energies, Huang–Rhys factors, light, barriers and cross-sections. Cross-sections follow Alkauskas, Yan and Van de Walle (Phys. Rev. B 90, 075202), on each method's anharmonic curves. All take HSE06's electron–phonon coupling with the bands within 26 meV of the edge, uncorrected for the cell's charge, and a point charge's Sommerfeld factor at HSE06's harmonic mean mass. That analysis is by our own code. There is no spin–orbit coupling, dispersion term, vibrational entropy or narrowing of the gap by vibrations.", "lab_check": {"result": "This kind missed most of the marks that were set before it was compared with measurements. Only its levels passed. The figures are HSE06's, mostly for Si, Ge and GaN, and no gate oxide or silicon nitride was checked.", "levels": "Passed in HSE06 and DD-r²SCAN, and missed in the other two. 55 of 57 were found, and missed by 0.13 eV on average (10% of the gap), and by up to 0.67. DD-r²SCAN's missed by 0.13, HISS's by 0.18 and r²SCAN's by 0.28. Differences within a host missed by 0.14 eV, which is 90% of their mean size, though those over 0.2 eV had the right sign in 93% of pairs. The only three in oxides (Ga₂O₃ and ZnO) were all about 0.4 eV too shallow (34 to 71% of their depth). HSE06's gaps of GaN and AlN are 8% too narrow, and the other hybrids' 5 to 16% too wide. Oxides' gaps may be further off.", "relaxation_energies": "Missed. 20 were too large by 0.17 eV on average (53% of the measured mean), as an offset and not a factor, and the other hybrids' were larger still. In GaN about 0.07 eV of that comes from how the measured ones are defined. Changes within a host were good to 28%, and those over 0.1 eV had the right sign in 96% of pairs. Ten phonon energies were 37% too low, largely as they leave out the ions beyond the cell.", "light": "Missed. All 16 energies were too low, by 0.45 eV on average (17%; DD-r²SCAN's missed by 12% and HISS's by 11%) and by up to 1.3 in ZnO, though changes over 0.2 eV within a host all had the right sign. Ten widths in GaN were within 11% on average, but their order was unreliable.", "cross_sections": "Missed badly. 30 of 44 got a value. The 16 that release under three times their relaxation energy were off by a median factor of 10, and by up to 10⁵. The other 14 were off by a median factor of about 6,000, and by up to 10¹⁰ or more, nearly all too low, as were all 7 at attractive centres.", "barriers": "Missed. The cross-sections' own had a value for only 11, which missed by 0.02 eV on average, or as much as their size. Of the 16 classical barriers on the curves, 8 were under 0.1 eV, and the rest were 0.12 to 2.3 eV. So a high barrier or a small cross-section here doesn't show that the real capture is slow."}, "known_error": "A random sample, of 69 levels of 25 defects, was repeated in HSE06 in a cell about twice as large, at one k-point. In gaps over 2 eV the levels moved by 0.3% of the gap on average, the relaxation energies by 1.5% of their mean and the barriers by 5% of theirs. In narrower gaps those were 1.3%, 7% and 27%, the last mostly in a few cases. Cross-sections typically moved under twofold, but at worst by over 10⁵ (in Ge). By the later, fuller set of those repeats, about one in nine distances between the minima, and one in seven Huang–Rhys factors, moved by 10% or more. Searching 26 crossings in all coordinates changed their barriers by about 20% of their mean, and lowered 5 by over 0.1 eV. In a small cell, VASP's HSE06 repeated 172 sums of the two relaxation energies to 0.3% of their mean in the wider gaps, and to 0.5% in the narrower. In one more it ended in another electronic state, and was 55% higher. A barrier that rests on an extended curve is rough. Searching 47 defects again, with three times the random moves, found a state that was over 0.1 eV lower at 5 of their 154 stable charges (3%), all in oxides.", "definitions": "Q is the mass-weighted distance along the straight line from the higher charge's minimum (x = 0) to the lower's (x = 1). A charge's relaxation energy is its energy at the other's structure above its own minimum. Its phonon energy is from the cell's curvature along Q about that minimum, and its Huang–Rhys factor counts the phonons in its relaxation. A barrier on the curves is the least classical energy at which the two states meet, with the carrier at its band's edge. Tunnelling or a crossing off the line can make a real activation energy far lower, and a repulsive centre's field adds to it. Marcus's is (released − λ)²/4λ, for the mean relaxation energy λ, where the two are within twofold. A capture is inverted if it releases more than the final charge's relaxation energy. Light's energies are vertical ones, between the level and that band's edge. They're given where they lie in the gap and both charges keep the carrier on the defect, and don't show that it glows. A width is at half height, for a Gaussian. It takes one vibration along the line for all those in the cell, and so is narrower than they would give wherever soft and stiff ones both take part. A cross-section is for direct capture by many phonons alone, into one final structure, and is the coefficient over √(3kT/m), with the density-of-states mass. It leaves out capture through excited or hydrogen-like states, other vibrations, Auger capture and light, so a real one can be far larger. The carrier is taken to be in its band, though many oxides trap holes by themselves. A host's atom between the sites, with an empty site beside it, has sometimes just swung aside by about 1 Å, with its bonds whole. A small v is a vacancy.", "band_gap_eV": {"HSE06": 5.79, "DD-r²SCAN": 6.68, "HISS": 6.65, "r²SCAN": 5.0}, "level_above_valence_band_eV": {"HSE06": 3.76, "DD-r²SCAN": 4.26, "HISS": 4.21, "r²SCAN": 3.14}, "distance_between_the_minima_u½Å": {"HSE06": 0.47, "DD-r²SCAN": 0.45, "HISS": 0.45, "r²SCAN": 0.47}, "longest_move_of_an_atom_Å": {"HSE06": 0.05, "DD-r²SCAN": 0.06, "HISS": 0.06, "r²SCAN": 0.04}, "part_of_each_relaxation_energy_from_ions_beyond_the_cell_eV": 0.15, "states": [{"charge": -1, "net_spin_μB": 1, "structure_in_HSE06": "One Cu lies on a 4-fold site of B, with 4 N at 1.81 to 1.82 Å.", "relaxation_energy_eV": {"HSE06": 0.44, "DD-r²SCAN": 0.45, "HISS": 0.47, "r²SCAN": 0.41}, "phonon_energy_meV": {"HSE06": 104, "DD-r²SCAN": 112, "HISS": 114, "r²SCAN": 99}, "Huang_Rhys_factor": {"HSE06": 3.7, "DD-r²SCAN": 3.6, "HISS": 3.7, "r²SCAN": 3.5}}, {"charge": -2, "net_spin_μB": 0, "structure_in_HSE06": "One Cu lies on a 4-fold site of B, with 4 N at 1.83 to 1.84 Å.", "relaxation_energy_eV": {"HSE06": 0.44, "DD-r²SCAN": 0.45, "HISS": 0.47, "r²SCAN": 0.41}, "phonon_energy_meV": {"HSE06": 105, "DD-r²SCAN": 112, "HISS": 115, "r²SCAN": 102}, "Huang_Rhys_factor": {"HSE06": 3.7, "DD-r²SCAN": 3.6, "HISS": 3.7, "r²SCAN": 3.5}}], "electron_capture": {"reaction": "Cu_B(-1) + e⁻ → Cu_B(-2)", "centre": "repulsive", "energy_released_eV": {"HSE06": 2.03, "DD-r²SCAN": 2.42, "HISS": 2.44, "r²SCAN": 1.85}, "Marcus's_barrier_eV": {"HSE06": 1.43, "DD-r²SCAN": 2.13, "HISS": 2.08, "r²SCAN": 1.27}, "emitted_light_eV": {"HSE06": 1.59, "DD-r²SCAN": 1.97, "HISS": 1.97, "r²SCAN": 1.44}, "its_width_at_0_K_eV": {"HSE06": 0.55, "DD-r²SCAN": 0.57, "HISS": 0.58, "r²SCAN": 0.53}, "absorbed_light_that_frees_the_carrier_eV": {"HSE06": 2.47, "DD-r²SCAN": 2.87, "HISS": 2.91, "r²SCAN": 2.26}, "doubts_on_the_cross_section": "In HSE06 the capture releases over three times its relaxation energy, where one vibration gives far too little, and other routes usually take over. The coupling is that of one of several orbitals of nearly the same energy, so the carrier's own may differ.", "direct_multiphonon_cross_section_at_300_K_cm²": {"HSE06": 1.8e-23, "DD-r²SCAN": "under 1e-24", "HISS": "under 1e-24", "r²SCAN": 5.8e-23}, "in_HSE06": {"coupling_eV_per_u½Å": 0.039, "coupling_taken_at": "Cu_B(-2)", "Sommerfeld_factor_at_300_K": 0.002, "coefficient_at_300_K_cm³_per_s": 3.3e-16, "cross_section_cm²": {"150 K": 2.5e-24, "450 K": 5.9e-23}, "its_activation_energy_near_300_K_eV": 0.07}}, "hole_capture": {"reaction": "Cu_B(-2) + h⁺ → Cu_B(-1)", "centre": "attractive", "energy_released_eV": {"HSE06": 3.76, "DD-r²SCAN": 4.26, "HISS": 4.21, "r²SCAN": 3.14}, "barrier_rests_on_an_extended_curve_in": "HSE06, DD-r²SCAN, HISS and r²SCAN", "barrier_on_the_curves_eV": {"HSE06": "over 2.5", "DD-r²SCAN": "over 2.5", "HISS": "over 2.5", "r²SCAN": "over 2.5"}, "Marcus's_barrier_eV": {"HSE06": "over 2.5", "DD-r²SCAN": "over 2.5", "HISS": "over 2.5", "r²SCAN": "over 2.5"}, "emitted_light_eV": {"HSE06": 3.32, "DD-r²SCAN": 3.81, "HISS": 3.75, "r²SCAN": 2.74}, "its_width_at_0_K_eV": {"HSE06": 0.55, "DD-r²SCAN": 0.57, "HISS": 0.58, "r²SCAN": 0.52}, "absorbed_light_that_frees_the_carrier_eV": {"HSE06": 4.2, "DD-r²SCAN": 4.71, "HISS": 4.68, "r²SCAN": 3.56}, "doubts_on_the_cross_section": "In HSE06 the capture releases over three times its relaxation energy, where one vibration gives far too little, and other routes usually take over. An attractive centre often captures much faster through its hydrogen-like states.", "direct_multiphonon_cross_section_at_300_K_cm²": {"HSE06": "under 1e-24", "DD-r²SCAN": "under 1e-24", "HISS": "under 1e-24", "r²SCAN": "under 1e-24"}, "in_HSE06": {"coupling_eV_per_u½Å": 0.039, "coupling_taken_at": "Cu_B(-1)", "Sommerfeld_factor_at_300_K": 33.0}}, "agreement_between_methods": {"the_level_lies": {"in the gap's upper half": "HSE06, DD-r²SCAN, HISS and r²SCAN"}, "the_lower_barrier_on_the_curves_is": {"the electron's": "HSE06, DD-r²SCAN, HISS and r²SCAN"}, "the_electron's_capture_is": {"inverted": "HSE06, DD-r²SCAN, HISS and r²SCAN"}, "the_hole's_capture_is": {"inverted": "HSE06, DD-r²SCAN, HISS and r²SCAN"}, "range_of_λ_among_the_hybrids_as_percent_of_its_mean": 6}, "atoms_in_HSE06": {"orbital_that_takes_the_carrier": "By Löwdin's projections at x = 0.5 and one k-point, which can make like atoms differ, it has 56% on Cu1 (mostly d), 11% on N1 (mostly p), 7% on N2 (mostly p) and 7% on N3 (mostly p), and 1% on the half of the atoms that is furthest from the defect.", "bonds_and_near_distances_that_change_most_Å_from_-1_to_-2": ["B3–N1 1.515 → 1.480", "B4–N1 1.515 → 1.480", "N2–B2 1.513 → 1.480", "B1–N3 1.513 → 1.480", "N1–Cu1 1.807 → 1.835", "B5–N2 1.507 → 1.479"], "columns": "atom | place at x = 0, in Å from the defect's middle | move to x = 1, in Å | moments at x = 0 and 1, in μB | Bader charges likewise", "nearest_atoms": ["Cu1 | 0.00 0.00 0.00 | 0.00 0.00 0.00 | 0.61 0.00 | 0.96 0.60", "N1 | -1.01 1.06 -1.06 | -0.05 0.00 -0.01 | 0.09 0.00 | -2.12 -2.23", "N2 | 1.02 1.07 1.05 | 0.04 -0.01 0.00 | 0.06 0.00 | -2.15 -2.23", "N3 | 1.02 -1.05 -1.07 | 0.04 0.00 0.01 | 0.06 0.00 | -2.15 -2.23", "B1 | 1.81 -1.83 -0.04 | 0.00 0.01 0.00 | 0.01 0.00 | 2.24 2.25", "B2 | 1.81 0.04 1.83 | 0.00 0.00 -0.01 | 0.01 0.00 | 2.24 2.25", "B3 | -1.81 0.03 -1.83 | 0.00 0.01 0.01 | 0.01 0.00 | 2.24 2.25", "B4 | -1.81 1.83 -0.03 | 0.00 -0.01 -0.01 | 0.01 0.00 | 2.24 2.25", "B5 | 1.82 1.84 0.03 | 0.00 -0.02 0.00 | 0.00 0.00 | 2.24 2.25"]}, "curves_in_HSE06": {"columns": "x | Q in u½Å | the cell's energy in eV above its own minimum, of Cu_B(-1) | of Cu_B(-2). Brackets mark a point that the curve leaves out, as one charge's electrons are changing their state there or before it, and a dash one that wasn't obtained.", "points": ["-3.05 | -1.44 | 2.597 | 4.650", "-2.23 | -1.05 | 1.397 | 2.984", "-1.45 | -0.69 | 0.598 | 1.737", "-0.70 | -0.33 | 0.139 | 0.840", "0.00 | 0.00 | 0.000 | 0.293", "0.25 | 0.12 | 0.018 | 0.166", "0.50 | 0.24 | 0.072 | 0.074", "0.75 | 0.35 | 0.162 | 0.018", "1.00 | 0.47 | 0.288 | 0.000", "1.69 | 0.80 | (0.722) | 0.141", "2.41 | 1.14 | – | 0.603", "3.15 | 1.49 | – | 1.403", "3.91 | 1.85 | – | 2.604"]}, "host_crystal": {"primitive_cell_Å": ["1.8049 -1.8049 0.0000", "-1.8049 0.0000 -1.8049", "1.8049 1.8049 0.0000"], "supercell_matrix": [[-3, 0, 3], [-3, 0, -3], [-3, -6, -3]], "nearest_image_Å": 10.8, "means_over_directions_in_r²SCAN": {"optical_permittivity": 4.46, "static_permittivity": 6.93, "mean_longitudinal_optical_phonon_meV": 161}, "masses_of_one_band_and_valley_in_HSE06": {"electron": {"density_of_states": 0.41, "harmonic_mean": 0.37}, "hole": {"density_of_states": 1.0, "harmonic_mean": 0.49}}}, "run_times": ["HSE06 relaxation and search for lower electronic states in our DFT code, 3 runs (216 atoms): 15 to 58 s each on one H100.", "HSE06 in our DFT code: both charges' relaxations, the points of both curves, and the searches for lower electronic states (216 atoms): 182 s on one H100.", "HSE06 relaxation of the perfect supercell, and band edges in the primitive cell, in our DFT code (216 atoms): 10 s on one H100.", "HSE06 electron–phonon couplings with the band edges in our DFT code (216 atoms): 87 s on one H100.", "DD-r²SCAN in our DFT code: both charges' relaxations, the points of both curves, and the searches for lower electronic states (216 atoms): 256 s on one H100.", "DD-r²SCAN relaxation of the perfect supercell, and band edges in the primitive cell, in our DFT code (216 atoms): 12 s on one H100.", "HISS in our DFT code: both charges' relaxations, the points of both curves, and the searches for lower electronic states (216 atoms): 266 s on one H100.", "HISS relaxation of the perfect supercell, and band edges in the primitive cell, in our DFT code (216 atoms): 22 s on one H100.", "r²SCAN in our DFT code: both charges' relaxations, the points of both curves, and the searches for lower electronic states (216 atoms): 491 s on 32 vCPUs (AMD EPYC 9755).", "r²SCAN relaxation of the perfect supercell, and band edges in the primitive cell, in our DFT code (216 atoms): 12 s on 32 vCPUs (AMD EPYC 9755)."]}